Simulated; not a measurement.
{"formula": "Fe2V(PO4)3", "space_group": "C2/c", "property": "band gap and magnetic moments under pressure", "method": {"name": "r²SCAN+U (U = 2.5 eV on Fe and 1 eV on V), from cells of slightly less and more volume with the shape and atoms relaxed, at 0 K", "program": "dft", "known_error": "In our tests of r²SCAN on nine mostly stiff crystals without moments, the gap's dE/d ln V was on average 1.0 eV from the measured one and its dE/dP 7 meV per GPa, though a soft crystal's error per GPa can be many times that, and those tests say nothing of a magnet's slopes."}, "notes": ["The remaining notes are on the crystal's structure and ground state.", "The crystal's structure is within 0.1 Å of space group R-3c.", "In our tests on oxides, the gap in r²SCAN with a U missed measured ones by 0.5 eV on average, and was about as often too wide as too narrow.", "r²SCAN+U can choose the wrong magnetic order, or give one to a crystal that really has none.", "With a U, an order of the d orbitals can distort a crystal far more than it really does."], "caution": "Some of these results are doubtful; see the notes after them.", "structure": {"cell": {"a": 14.229, "b": 8.574, "c": 8.395, "beta": 123.54}, "sites": [["Fe", "8f", 0.1046, 0.25, 0.1485], ["V", "4c", 0.25, 0.25, 0], ["P", "4e", 0, 0.548, 0.25], ["P", "8f", 0.1499, 0.1002, 0.5477], ["O", "8f", 0.0343, 0.1405, 0.5032], ["O", "8f", 0.0553, 0.4491, 0.1752], ["O", "8f", 0.0955, 0.3438, 0.9043], ["O", "8f", 0.165, 0.1576, 0.393], ["O", "8f", 0.1747, 0.079, 0.0621], ["O", "8f", 0.2341, 0.1702, 0.7491]], "relaxed_in": "r²SCAN+U (U = 2.5 eV on Fe and 1 eV on V)", "starting_structure": "a calculated one from the Materials Project"}, "values": {"gap_slope_with_pressure_meV_per_GPa": null, "gap_slope_with_log_volume_eV": null, "least_direct_gap_slope_with_log_volume_eV": null, "log_moment_slope_with_log_volume": 0.11, "hydrostatic_bulk_modulus_GPa": 156}, "ground_state": {"method": "r²SCAN+U", "program": "dft", "energy_above_hull_meV_per_atom": 37, "band_gap_eV": 1.81, "magnetic_order": "antiferromagnetic", "kind_of_order_is_decided_in_this_method": false}, "notes_on_the_results": {"notes": ["With 2% less and more volume (steps of 0.02 in ln V), and the shape and atoms relaxed, in the same magnetic order, the pressure changes by +3.26 and −2.97 GPa, which is a bulk modulus of 156 GPa. Each 1% of volume changes a by 0.41%, b by 0.27% and c by 0.43%, and the angles too.", "The r²SCAN+U gap changes by +5 meV when squeezed and by −13 meV when stretched. Those make no single slope. The squeezed side alone gives a dE/d ln V of −0.23 eV and the stretched side −0.67, and neither counts as a result.", "The least direct gap changes by +5 meV when squeezed and by −13 meV when stretched. Those make no single slope. The squeezed side alone gives a dE/d ln V of −0.23 eV and the stretched side −0.67, and neither counts as a result.", "The integral of the spin density's size, which is 0.66 μB per atom, changes by −0.21% when squeezed and by +0.22% when stretched, so d ln m/d ln V is 0.11.", "Its elastic constants didn't settle whether the structure is mechanically stable, and these results are for it with its symmetry kept.", "The remaining notes are on the crystal's structure and ground state.", "The crystal's relaxation began in space group R-3c with 36 atoms in the primitive cell, and didn't keep that symmetry.", "The magnetic order is undecided, since the lowest states are too close to rank with confidence.", "The gap depends on the order: in r²SCAN+U and on the same k-points, another state, with a net moment of 2.0 μB per formula unit, has a gap that is 0.17 eV narrower."]}, "run_times": {"this_property": ["r²SCAN+U relaxation in a fixed cell, 9 runs (36 atoms, 105 k-points, spin-polarised): from 2.4 min (4 steps) to 8.8 min (7 steps) on 16 vCPUs, summing to 37 min.", "r²SCAN+U single point with band energies, 3 runs (36 atoms, 105 k-points, bands at 50 k-points, spin-polarised): 2.0 to 2.7 min each on 16 vCPUs (Intel Xeon), summing to 6.9 min.", "Together these used 12 vCPU-hours."]}}